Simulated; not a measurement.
{"formula": "Re4Al11", "space_group": "P-1", "property": "relaxed structure and formation energy", "method": {"name": "r²SCAN", "program": "our DFT code", "known_error": "On alloys and other crystals with few anions or none in our tests, it missed measured formation enthalpies by 0.05 eV per atom and volumes by 1.5% on average. Its competing phases and elements may have used one too. Put on one zero, their energies agreed within 0.13 meV per atom in nine of ten, but about one magnetic run in fifty ended in another state."}, "notes": ["The values with spin–orbit coupling rest on a further run, with no atom moved. All the others leave it out. In our tests on six compounds, our DFT code and VASP differed by 0.01 eV per atom on average in the coupling's effect on the formation energy.", "The hull is built from a list of measured and predicted phases of these elements, in the same method. Most of those were relaxed by a learned potential and then loosely by DFT, which in a few left the potential's cell as it was.", "In our tests the cohesive energies of 22 transition metals missed by 0.4 eV per atom on average, and a compound carries its elements' errors in proportion.", "The states at the Fermi level are averaged over about 0.1 eV.", "A label such as Re1 counts that element's sites, in the structure's order.", "The formation energy is relative to hcp Re and fcc Al.", "Our list of phases has no other structure of this formula, so none was compared.", "The relaxed crystal is itself among the listed phases, one from the Materials Project."], "structure": {"cell": {"a": 5.13, "b": 5.168, "c": 8.94, "alpha": 90.78, "beta": 104.86, "gamma": 99.12}, "sites": [["Re", "2i", 0.1567, 0.2776, 0.6041], ["Re", "2i", 0.389, 0.3378, 0.1311], ["Al", "1a", 0, 0, 0], ["Al", "2i", 0.0957, 0.4946, 0.8724], ["Al", "2i", 0.2091, 0.0523, 0.3358], ["Al", "2i", 0.2546, 0.7972, 0.6378], ["Al", "2i", 0.3176, 0.559, 0.3779], ["Al", "2i", 0.4644, 0.1449, 0.8717]], "relaxed_in": "r²SCAN", "before_relaxation": {"source": "a calculated one from the Materials Cloud three-dimensional crystals database, as copied in the data set Massive Atomic Diversity", "space_group": "P-1", "cell": {"a": 5.137, "b": 5.16, "c": 8.934, "alpha": 90.62, "beta": 104.99, "gamma": 99.43}, "sites": [["Re", "2i", 0.1555, 0.2793, 0.6041], ["Re", "2i", 0.3899, 0.339, 0.1317], ["Al", "1a", 0, 0, 0], ["Al", "2i", 0.0954, 0.4964, 0.8721], ["Al", "2i", 0.2049, 0.056, 0.3343], ["Al", "2i", 0.257, 0.7997, 0.6372], ["Al", "2i", 0.3194, 0.5639, 0.3783], ["Al", "2i", 0.464, 0.1453, 0.8721]]}}, "values": {"formation_energy_eV_per_atom": -0.373, "energy_above_hull_meV_per_atom": 0, "cohesive_energy_eV_per_atom": 5.02, "band_gap_eV": 0.0, "states_at_fermi_level_per_eV_per_atom": 0.28, "unenhanced_sommerfeld_coefficient_mJ_per_K2_per_mol_of_atoms": 0.65, "density_g_per_cm3": 7.66, "volume_Å3_per_atom": 15.06, "magnetic_order": "none", "formation_energy_with_spin_orbit_eV_per_atom": -0.349, "band_gap_with_spin_orbit_eV": 0.0, "states_at_fermi_level_with_spin_orbit_per_eV_per_atom": 0.27, "dimensions_of_bonding": 3, "is_polar": false, "nearest_neighbours_Å": {"Re–Al": 2.46, "Al–Al": 2.59}, "neighbours": {"Re1": "10 Al at 2.50 to 2.75 Å and 3 Re (1 at 3.25, 1 at 3.33 and 1 at 3.34 Å)", "Re2": "10 Al at 2.46 to 2.75 Å and 2 Re at 3.24 and 3.25 Å", "Al1": "2 Re at 2.46 Å (180° apart) and 10 Al at 2.84 to 3.00 Å [distorted icosahedron]", "Al2": "4 Re at 2.63 to 2.75 Å and 9 Al at 2.64 to 3.34 Å", "Al3": "3 Re (1 at 2.50, 1 at 2.62 and 1 at 2.75 Å) and 11 Al at 2.59 to 3.46 Å", "Al4": "4 Re at 2.57 to 2.65 Å and 6 Al at 2.63 to 2.99 Å", "Al5": "8 Al (5 at 2.59 to 2.73 and 3 at 3.07 to 3.18 Å) and 4 Re at 2.61 to 2.74 Å", "Al6": "8 Al at 2.63 to 3.12 Å and 4 Re at 2.65 to 2.72 Å"}, "lowest_mixture_of_other_formulas": [{"formula": "ReAl3", "space_group": "C2", "share_of_atoms": 0.933, "formation_energy_eV_per_atom": -0.372, "structure_is_from": "our own calculations"}, {"formula": "ReAl", "space_group": "P4/nmm", "share_of_atoms": 0.067, "formation_energy_eV_per_atom": -0.359, "structure_is_from": "the Materials Project"}], "energy_above_that_mixture_meV_per_atom": -2}, "notes_on_the_results": {"notes": ["DFT reaches this structure both by itself and after a learned potential has taken the relaxation's first steps. No distortion of lower symmetry was looked for, except any that an order of spins or orbitals brings, so the crystal may be unstable against one.", "No moments survive from a start with parallel spins."]}, "run_times": {"relaxation_and_ground_state": ["Our DFT code, r²SCAN single point, 5 runs (15 atoms): from 8 s (48 k-points, spin-polarised) to 15 s (420 k-points) on 16 vCPUs (AMD EPYC), summing to 60 s.", "Our DFT code, r²SCAN relaxation, 2 runs (15 atoms): 12 s (72 k-points, 5 steps) and 15 s (196 k-points, 6 steps) on 16 vCPUs (AMD EPYC).", "Our DFT code, r²SCAN single point with band energies (15 atoms, 216 k-points, bands at 554 k-points): 22 s on 16 vCPUs (AMD EPYC).", "Our DFT code, r²SCAN single point with density of states (15 atoms, 96 k-points, 768-point k-mesh for the density of states): 13 s on 16 vCPUs (AMD EPYC).", "Our DFT code, r²SCAN+SOC single point with density of states (15 atoms, 96 k-points, 768-point k-mesh for the density of states): 55 s on 16 vCPUs (AMD EPYC).", "Together these used 47 vCPU-minutes."]}}